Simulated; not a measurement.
{"formula": "TiOCl", "space_group": "Pmmn", "property": "orbital make-up of the electronic states", "method": {"name": "r²SCAN+U+rVV10 (U = 1.4 eV on Ti), with Löwdin's projections of the states", "program": "our DFT code", "known_error": "In our tests on eleven compounds of Cr to Ni, VASP's U, which acts on other orbitals than our DFT code's, gave the d states 1 to 9 points more of the valence edge, in one made the lowest empty state another band's, and moved the d states' centre up by up to 0.4 eV and the anion's p down by up to 0.6 in the five where those were compared, while another choice of orbitals often changes a share by 10 to 60% of itself."}, "notes": ["Our DFT code projects the states on free atoms' orbitals, made orthogonal by Löwdin's method, and our own script averages over energy, so counts and shares are approximate.", "A shell's centre is the mean energy of the middle 80% of its filled states, over all its element's atoms, and its marks are the means around their 10% and 90% points. Its count includes its share of the bonds, so a formally empty shell has one too.", "What a shell has below the lowest energy that is counted, as in the 2s bands of N, O and F, is left out, so its count can be short.", "Energies are from the valence-band top, and states are counted down to −12 eV. A shell may have gaps between its marks, so its centre is a mean and needn't be a level. Weight in a distant band can pull a mark far out, and the centre too.", "The U lowers the filled states of the shell that it acts on and raises the empty ones, so these figures depend on its size.", "The shares of the highest filled and the lowest empty state are means over any states that are degenerate with them. Those within 0.3 eV can differ, since a flatter band nearby can outweigh that state.", "The rest of the states lies in shells that aren't named, such as most elements' outer s, or in no orbital, as between the atoms. Most metals' empty p shells aren't projected on, so their neighbours' counts and shares take in part of that weight.", "The remaining notes are on the crystal's structure and ground state.", "r²SCAN+U+rVV10 can choose the wrong magnetic order, or give one to a crystal that really has none.", "A U can give moments to a compound with one d electron that really has none, as it does the metal SrVO₃, and VO₂, whose ions really pair."], "caution": "The crystal's structure or ground state is in some doubt; see the notes after the results.", "structure": {"origin_choice": 2, "cell": {"a": 3.414, "b": 3.774, "c": 7.973}, "sites": [["Ti", "2a", 0.25, 0.25, 0.1204], ["O", "2b", 0.25, 0.75, 0.0549], ["Cl", "2b", 0.25, 0.75, 0.6654]], "relaxed_in": "r²SCAN+U+rVV10 (U = 1.4 eV on Ti)", "starting_structure": "a measured one from the Crystallography Open Database"}, "values": {"filled_shells": {"Ti 3d": {"electrons_per_atom": 2.2, "centre_eV": -3.03, "lower_mark_eV": -6.0, "upper_mark_eV": -0.1}, "O 2p": {"electrons_per_atom": 5.0, "centre_eV": -4.9, "lower_mark_eV": -6.4, "upper_mark_eV": -3.2}, "Cl 3p": {"electrons_per_atom": 5.4, "centre_eV": -3.66, "lower_mark_eV": -5.0, "upper_mark_eV": -2.8}}, "shares_within_0.3_eV_of_the_valence_band_top_percent": {"Ti 3d": 83, "O 2p": 8, "Cl 3p": 7, "the rest": 2}, "shares_within_0.3_eV_of_the_conduction_band_bottom_percent": {"Ti 3d": 93, "O 2p": 3, "Cl 3p": 3, "the rest": 1}, "shares_of_the_highest_filled_state_percent": {"Ti 3d": 76, "O 2p": 13, "Cl 3p": 10, "the rest": 2}, "shares_of_the_lowest_empty_state_percent": {"Ti 3d": 97, "Cl 3p": 2, "O 2p": 1}}, "ground_state": {"method": "r²SCAN+U+rVV10", "program": "our DFT code", "energy_above_hull_meV_per_atom": 0, "magnetic_order": "antiferromagnetic"}, "notes_on_the_results": {"notes": ["The remaining notes are on the crystal's structure and ground state.", "The electrons with a U may settle in several states, and this is the lowest that a search found in this cell."]}, "run_times": {"this_property": ["Our DFT code, r²SCAN+U+rVV10 single point with density of states (12 atoms, 112 k-points, 840-point k-mesh for the density of states, spin-polarised): 41 s on 16 vCPUs (AMD EPYC)."]}}